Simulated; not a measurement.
{"formula": "RbK2GeF8", "space_group": "P2/m", "property": "magnetic ground state among collinear orders", "method": {"name": "r²SCAN", "program": "dft", "known_error": "On insulators without a U in our tests, it told rightly whether a magnet has a net moment or is an antiferromagnet in 124 of 135, missed measured ordered moments by 0.4 μB on average, and gave an order to 9 of 22 that really have none. Its competing phases and elements may have used any of our builds. Put on one zero, their energies agreed within 0.13 meV per atom in nine of ten, but about one magnetic run in fifty ended in another state."}, "notes": ["The moments are spins alone, and a site's is that within a sphere whose radius is about 0.4 of its atom's shortest bond.", "A label such as F2 counts that element's sites, in the structure's order.", "Where the moments lie on non-metals, the gap in r²SCAN can be far narrower than a hybrid functional's."], "caution": "Some of these results are doubtful; see the notes after them.", "structure": {"cell": {"a": 4.755, "b": 5.537, "c": 7.595, "beta": 106.83}, "sites": [["Rb", "1a", 0, 0, 0], ["K", "2n", 0.402, 0.5, 0.7001], ["Ge", "1c", 0, 0, 0.5], ["F", "2m", 0.3127, 0, 0.7056], ["F", "2n", 0.1966, 0.5, 0.9857], ["F", "4o", 0.1639, 0.2322, 0.3953]], "relaxed_in": "r²SCAN", "starting_structure": "a calculated one from the Alexandria database"}, "values": {"magnetic_order": "antiferromagnetic", "kind_of_order_is_decided_in_this_method": true, "net_moment_μB_per_formula_unit": 0.0, "site_moments_μB": {"F2": [0.47, -0.47]}, "list_of_orders": [{"order": "the ground state's order (spins opposed in none of the F2–F2 pairs at 1.94 Å, all at 2.83 Å, none at 5.54 Å and none at 7.07 Å)", "energy_meV_per_magnetic_atom": -8.1}, {"order": "spins opposed in none of the F2–F2 pairs at 1.94 Å, all at 2.83 Å, none at 5.54 Å and all at 7.07 Å", "energy_meV_per_magnetic_atom": -8.1}, {"order": "spins opposed in none of the F2–F2 pairs at 1.94 Å, all at 2.83 Å, all at 5.54 Å and none at 7.07 Å", "energy_meV_per_magnetic_atom": -8.0}, {"order": "spins opposed in none of the F2–F2 pairs at 1.94 Å, all at 2.83 Å, all at 5.54 Å and all at 7.07 Å", "energy_meV_per_magnetic_atom": -8.0}, {"order": "parallel spins", "energy_meV_per_magnetic_atom": 0}, {"order": "spins opposed in all of the F2–F2 pairs at 1.94 Å, none at 2.83 Å, none at 5.54 Å and all at 7.07 Å (0.2 μB on F)", "energy_meV_per_magnetic_atom": 255}]}, "ground_state": {"method": "r²SCAN", "program": "dft", "energy_above_hull_meV_per_atom": 17}, "notes_on_the_results": {"notes": ["By their coarse meshes of k-points, the list's energies can be several meV off.", "Spins are parallel out to 1.94 Å, and opposed in all of the F2–F2 pairs at 2.83 Å. The spins form (100) layers 1.8 to 2.8 Å apart, two up and two down.", "This is the lowest state found from 17 collinear starts. The list's distances and energies, per magnetic atom, are from rougher runs with fewer k-points, on the structure relaxed from parallel spins. With the full k-points, and relaxed only where that promised a gain, this state lies 8.0 meV per magnetic atom below parallel spins. Relaxing this order promised next to no gain, so its structure is the one to which the parallel start relaxed. The list leaves out further states, from 0.0 up. The atoms that count as magnetic here are 1/4 of the F."]}}